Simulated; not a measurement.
{"formula": "Hf4Ir2Cu3", "space_group": "P-3m1", "property": "plasma frequency and Fermi velocity", "method": {"name": "r²SCAN", "program": "The DFT code and BoltzTraP2 26.3.1", "known_error": "In our tests on 28 metals, its plasma frequencies missed the measured ones by 13% in the median and were mostly too high, most of all in the magnets Fe and FeSn, at 1.7 and 2.6 times the measured."}, "notes": ["BoltzTraP2 interpolated the bands from 414 irreducible k-points. The sums over the Fermi surface are at 300 K, without spin–orbit coupling. The plasma frequency is Drude's, unscreened. All electrons are taken to have one mean free path λ, which isn't calculated. Correlations that make electrons heavier are left out."], "structure": {"cell": {"a": 4.412, "c": 9.062}, "sites": [["Hf", "2c", 0, 0, 0.3368], ["Hf", "2d", "1/3", "2/3", 0.113], ["Ir", "2d", "1/3", "2/3", 0.8098], ["Cu", "1a", 0, 0, 0], ["Cu", "2d", "1/3", "2/3", 0.5075]], "relaxed_in": "r²SCAN", "starting_structure": "a calculated one from the Alexandria database"}, "values": {"plasma_frequency_eV": 3.54, "rms_fermi_velocity_1e5_m_per_s": 4.0, "resistivity_times_mean_free_path_1e-16_ohm_m2": 16.5, "lowest_plasma_frequency_eV": 2.71, "highest_plasma_frequency_eV": 3.89, "resistivity_times_mean_free_path_along_best_axis_1e-16_ohm_m2": 14.3, "resistivity_times_mean_free_path_along_worst_axis_1e-16_ohm_m2": 24.0}, "ground_state": {"method": "r²SCAN", "program": "dft", "energy_above_hull_meV_per_atom": 105, "magnetic_order": "none"}, "notes_on_the_results": {"notes": ["The plasma frequency is 3.89 eV in the ab plane and 2.71 along c, with a root mean square of 3.54. On their own k-mesh, these sums have 0.51 states per eV and atom at the Fermi level.", "The resistivity times λ is 14.3 × 10⁻¹⁶ Ω m² in the ab plane and 24.0 along c, with a harmonic mean of 16.5."]}, "run_times": {"this_property": ["r²SCAN single point with band energies (9 atoms, 375 k-points, bands at 60 k-points): 13 s on 4 vCPUs (AMD EPYC).", "r²SCAN single point with band energies, 4 runs (9 atoms, 375 k-points): from 9 s (bands at 192 k-points) to 28 s (bands at 414 k-points) on 16 vCPUs, summing to 62 s.", "BoltzTraP2, band interpolation and Boltzmann transport, 3 runs (9 atoms, 5 bands): from 2 s (60 irreducible k-points) to 4 s (414 irreducible k-points) on 4 vCPUs (AMD EPYC), summing to 9 s.", "Together these used 18 vCPU-minutes."]}}